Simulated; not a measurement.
{"formula": "Cu3Ag", "space_group": "Pmmm", "property": "orbital make-up of the electronic states", "method": {"name": "r²SCAN, with Löwdin's projections of the states", "program": "our DFT code", "known_error": "In our tests on 61 crystals, our DFT code and VASP agreed within 0.05 eV on a centre and 1 point on a share nine times in ten, but another choice of orbitals often changes a share by 10 to 60% of itself, and typically moves a centre by 0.1 eV, or by 0.3 for an early metal's d and 0.7 for a metal's p."}, "notes": ["Our DFT code projects the states on free atoms' orbitals, made orthogonal by Löwdin's method, and our own script averages over energy, so counts and shares are approximate.", "A shell's centre is the mean energy of the middle 80% of its filled states, over all its element's atoms, and its marks are the means around their 10% and 90% points. Its count includes its share of the bonds, so a formally empty shell has one too.", "Energies are from the Fermi level, and states are counted down to −12 eV. A shell may have gaps between its marks, so its centre is a mean and needn't be a level. Weight in a distant band can pull a mark far out, and the centre too.", "Densities of states are of both spins, and are converged to about 5%, except beside narrow peaks and in dips. Those at the Fermi level are averaged over about 0.1 eV, so beside a steep edge they take in its tail."], "caution": "Some of these results are doubtful; see the notes after them.", "structure": {"cell": {"a": 2.727, "b": 3.41, "c": 11.148}, "sites": [["Cu", "1a", 0, 0, 0], ["Cu", "1c", 0, 0, 0.5], ["Cu", "2q", 0, 0, 0.225], ["Cu", "2t", 0.5, 0.5, 0.1138], ["Ag", "2t", 0.5, 0.5, 0.3637]], "relaxed_in": "r²SCAN", "starting_structure": "a calculated one from the Open Quantum Materials Database"}, "values": {"filled_shells": {"Cu 3d": {"electrons_per_atom": 9.8, "centre_eV": -2.82, "lower_mark_eV": -4.4, "upper_mark_eV": -1.8}, "Ag 4d": {"electrons_per_atom": 9.8, "centre_eV": -5.25, "lower_mark_eV": -6.4, "upper_mark_eV": -3.2}}, "states_at_the_fermi_level_per_eV_per_atom": 0.27, "mean_states_per_eV_per_atom_in_ranges_from_the_fermi_level": {"−1.5 to 0 eV": 0.32, "−0.3 to 0 eV": 0.29, "0 to 0.3 eV": 0.26, "0 to 1.5 eV": 0.26}, "shares_at_the_fermi_level_percent": {"Cu 3d": 25, "Ag 4d": 4, "the rest": 70}, "states_at_the_fermi_level_per_eV_per_atom_of_its_element": {"Cu 3d": 0.092, "Ag 4d": 0.048}}, "ground_state": {"method": "r²SCAN", "program": "our DFT code", "energy_above_hull_meV_per_atom": 86, "magnetic_order": "none"}, "notes_on_the_results": {"notes": ["Within 1.5 eV of the Fermi level the density of states, per eV and atom and averaged over about 0.1 eV, is highest (0.63) at the lower end of that range. Within 1.5 eV of the Fermi level it is lowest (0.23) at +1.45 eV.", "The rest of the states lies in shells that aren't named, such as most elements' outer s, or in no orbital, as between the atoms. At the Fermi level it is so large that the named shells are a poor description. Most metals' empty p shells aren't projected on, so their neighbours' counts and shares take in part of that weight.", "The remaining notes are on the crystal's structure and ground state.", "Another structure of this formula, one from OQMD in space group P4/nmm, lies 28 meV per atom below the crystal."]}, "run_times": {"this_property": ["Our DFT code, r²SCAN single point with density of states (8 atoms, 520 k-points, 2,736-point k-mesh for the density of states): 30 s on 16 vCPUs (AMD EPYC)."]}}